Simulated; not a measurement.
{"formula": "AgPdAsO6", "space_group": "P-31c", "property": "band gap", "method": {"name": "HSE06, without phonons or spin–orbit coupling", "program": "dft", "known_error": "We have no test on such magnets, and in our tests on 44 magnetic insulators of 3d metals HSE06 missed the measured gap by 0.7 eV on average."}, "notes": ["The remaining notes are on the crystal's structure and ground state.", "r²SCAN can choose the wrong magnetic order, or give one to a crystal that really has none."], "caution": "The crystal's structure or ground state is in some doubt; see the notes after the results.", "values": {"band_gap_eV": 1.11, "gap_type": "direct", "valence_top_at": "L", "conduction_bottom_at": "L", "least_direct_gap_eV": 1.11, "sizes_of_the_largest_moments_within_atomic_spheres_μB": {"Ag": 0.77, "O": 0.14}}, "structure": {"cell": {"a": 5.002, "c": 9.12}, "sites": [["Ag", "2b", 0, 0, 0], ["Pd", "2c", "1/3", "2/3", 0.25], ["As", "2d", "2/3", "1/3", 0.25], ["O", "12i", 0.0197, 0.3772, 0.6353]], "relaxed_in": "r²SCAN", "starting_structure": "a calculated one from the Alexandria database"}, "ground_state": {"method": "r²SCAN", "program": "dft", "energy_above_hull_meV_per_atom": 92, "band_gap_eV": 0.23, "magnetic_order": "antiferromagnetic", "kind_of_order_is_decided_in_this_method": false}, "notes_on_the_results": {"notes": ["The remaining notes are on the crystal's structure and ground state.", "The magnetic order is undecided, since the states that were compared may fill their orbitals differently."]}, "run_times": {"this_property": ["HSE06 single point with band energies, 2 runs (18 atoms, 48 k-points, spin-polarised): 52 s (bands at 3 k-points) and 53 s (bands at 6 k-points) on 16 vCPUs (AMD EPYC)."]}}